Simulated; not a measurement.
{"formula": "Sr2ZrSnO6", "space_group": "Fm-3m", "property": "surface energy and band edges", "of": {"face": "(2 1 0)", "terminations": ["ZrSnO4, with Sr2O2 at 0.92 Å beneath it as cut", "Sr2O2, with ZrSnO4 at 0.92 Å beneath it as cut"]}, "method": {"name": "r²SCAN on a slab", "program": "dft"}, "notes": ["The cut breaks 26.6 Sr–O (2.90 Å), 4.0 Sn–O (2.04 Å) and 4.0 Zr–O (2.07 Å) bonds per nm², for the two new faces together.", "The slab's two sides differ, so its energy and stress are their means, and any pair of numbers is in the order of the terminations.", "The slab is bare and stoichiometric. A learned potential (PET-OMat) chose its cut.", "The values leave out spin–orbit coupling.", "The remaining notes are on the crystal's structure and ground state.", "The gap in r²SCAN is typically 20 to 30% too narrow, by our tests."], "caution": "Some of these results are doubtful; see the notes after them.", "values": {"mean_surface_energy_J_per_m2": null, "ionisation_energy_eV": null, "electron_affinity_eV": null}, "structure": {"cell": {"a": 8.204}, "sites": [["Sr", "8c", 0.25, 0.25, 0.25], ["Zr", "4a", 0, 0, 0], ["Sn", "4b", 0.5, 0.5, 0.5], ["O", "24e", 0.2518, 0, 0]], "relaxed_in": "r²SCAN", "starting_structure": "a calculated one from the Materials Project", "slab": {"atoms": 90, "thickness_A": 16.5, "surface_cell": {"a": 8.2, "b": 10.05, "gamma": 114.1}}}, "ground_state": {"method": "r²SCAN", "program": "dft", "energy_above_hull_meV_per_atom": 33, "magnetic_order": "none"}, "notes_on_the_results": {"notes": ["As cut, the slab has an electric field inside, from a polar cut or from charge that passes between its sides, and it wasn't relaxed. Another termination of this face needn't have one. Such a field tilts a slab's levels, and makes its energy depend on its thickness. So its figures are unreliable, and none is given as a value.", "The remaining notes are on the crystal's structure and ground state.", "The crystal lies 33 meV per atom above another structure of this formula, one from Alexandria in space group P2_1/c."], "on_the_method": {"known_error": "None applies, since it gives no value."}}, "run_times": {"this_property": ["The learned potential PET-OMat, first guess at the structure, which DFT may not use (10 atoms): 8 s on 4 vCPUs (AMD EPYC).", "The learned potential PET-OMat, screening and relaxations of candidate slabs, 4 runs (at most 128 atoms): from 1.9 min (1 face) to 3.9 min (8 faces) on 16 vCPUs, summing to 11 min.", "r²SCAN single point, 16 runs: from 11 s (50 atoms, 16 k-points, cell with vacuum) to 12 min (80 atoms, 60 k-points, cell with vacuum) on 16 vCPUs, summing to 33 min.", "r²SCAN single point, 9 runs: from 11 s (10 atoms, 96 k-points) to 3.0 min (10 atoms, 1,620 k-points) on 4 vCPUs (Intel Xeon), summing to 7.6 min.", "r²SCAN relaxation in a fixed cell, 6 runs (cell with vacuum): from 29 s (60 atoms, 6 k-points, 9 steps) to 7.8 min (100 atoms, 4 k-points, 17 steps) on 16 vCPUs, summing to 17 min.", "r²SCAN single point with band energies, 2 runs (cell with vacuum): 1.8 min (90 atoms, 6 k-points, bands at 17 k-points) and 2.4 min (160 atoms, 4 k-points, bands at 14 k-points) on 16 vCPUs.", "r²SCAN single point with band energies (10 atoms, 4×4×4 k-mesh, bands at 1 k-point): 12 s on 4 vCPUs (Intel Xeon).", "HSE06 single point with band energies (10 atoms, 4×4×4 k-mesh, bands at 1 k-point): 7 s on 16 vCPUs (AMD EPYC).", "HSE06 single point (60 atoms, 4 k-points, cell with vacuum): 1.7 min on 16 vCPUs (Intel Xeon).", "Together these used 18 vCPU-hours.", "These runs were for 8 cuts of its faces together."]}}